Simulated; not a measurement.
{"formula": "Zr3Au4Sn4", "space_group": "I-42m", "property": "spin–orbit splittings at the band edges", "method": {"name": "r²SCAN with spin–orbit coupling", "program": "dft", "known_error": "In our tests on 11 semiconductors with no atom heavier than tellurium, r²SCAN's split-off energies were typically 5% under the measured ones (in Carrier and Wei, arXiv:cond-mat/0403409), while its gaps are usually too narrow, and its spin splittings have had only one test against measurement (Sakano et al., arXiv:1205.3005)."}, "notes": ["The bands, and so the gap, were made self-consistent with spin–orbit coupling, with no atom moved.", "Coordinates of k are in the reciprocal axes of the conventional cell.", "The remaining notes are on the crystal's structure and ground state.", "In an intermetallic compound, boride, carbide or silicide of a transition metal, the gap in r²SCAN can be too wide as well as too narrow."], "values": {"r²SCAN_gap_without_the_coupling_eV": 0.5, "r²SCAN_gap_with_the_coupling_eV": 0.47, "valence_top_at": "near k = (0.49, 0.49, 0)", "conduction_bottom_at": "near k = (0.04, 0.04, 1)", "valence_spin_splitting_meV": 8, "valence_spin_splitting_coefficient_α_eV_Å": 0.27, "conduction_spin_splitting_meV": 33, "conduction_spin_splitting_coefficient_α_eV_Å": 0.29}, "structure": {"cell": {"a": 6.448, "c": 12.866}, "sites": [["Zr", "2a", 0, 0, 0], ["Zr", "4d", 0, 0.5, 0.25], ["Au", "8i", 0.2394, 0.2394, 0.1274], ["Sn", "4c", 0, 0.5, 0], ["Sn", "4e", 0, 0, 0.2651]], "relaxed_in": "r²SCAN", "starting_structure": "a calculated one from the Open Quantum Materials Database"}, "ground_state": {"method": "r²SCAN", "program": "dft", "energy_above_hull_meV_per_atom": 0, "magnetic_order": "none"}, "notes_on_the_results": {"notes": ["Without the coupling, the conduction edge at the zone-boundary point k = (0, 0, 1) has three levels within 266 meV. With it, the second pair of levels there lies 111 meV higher than the first, and the third 330 meV higher. The closest fit to one threefold level has a split-off energy of 140 meV. That doesn't count as a value, since without the coupling another level lies only 93 meV beyond them, and may be among those pairs.", "Without the coupling, the valence edge isn't a threefold level that lies clear of the other bands, so it gets no split-off energy.", "Spins at the valence edge: the band's two branches lie 7.8 meV apart. The edge lies 0.014 Å⁻¹ from the zone-boundary point k = (0.5, 0.5, 0), where time reversal makes them meet, and under 1 meV higher than the band there. Near that point they part by 2αk, with a linear coefficient α of 0.27 eV Å along [1 1 0], 0.14 along [1 −1 0], and next to nothing at right angles to both. The spins turn the opposite way to k as k goes round the point, in Dresselhaus's pattern. Their component along any one axis makes up at most 79% of their squared length, with each direction of k weighted by its splitting squared. The points that are equivalent to it, or nearly, have other axes, and over them all the share is 50%. Rashba's pattern makes up 9% of the spins' squared length, with the same weights.", "Spins at the conduction edge: the band's two branches lie 33 meV apart. The edge lies 0.057 Å⁻¹ from the zone-boundary point k = (0, 0, 1), where time reversal makes them meet, and 8.7 meV lower than the band there. Near that point they part by 2αk, with a linear coefficient α of 0.29 eV Å across [0 0 1] and next to nothing along it. The two branches carry next to no spin."]}, "run_times": {"this_property": ["r²SCAN+SOC single point with band energies (11 atoms, 75 k-points, with a search for the band edges over many further k-points): 39 s on 16 vCPUs (AMD EPYC)."]}}